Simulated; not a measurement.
{"formula": "Ba8ZnGe2", "space_group": "C2/m", "property": "altermagnetism and spin splitting", "method": {"name": "r²SCAN", "program": "dft", "known_error": "Its classing of a given order agreed with a second analysis for all 137 antiferromagnets in our tests, so it is as sure as the calculated order and structure."}, "notes": ["The remaining notes are on the crystal's structure and ground state.", "r²SCAN can give a metal moments that are too large, or that the real one lacks, and can choose the wrong order."], "structure": {"cell": {"a": 21.301, "b": 5.693, "c": 8.003, "beta": 101.94}, "sites": [["Ba", "4i", 0.0914, 0, 0.4391], ["Ba", "4i", 0.1659, 0, 0.9602], ["Ba", "4i", 0.2899, 0, 0.6745], ["Ba", "4i", 0.4596, 0, 0.2006], ["Zn", "2a", 0, 0, 0], ["Ge", "4i", 0.303, 0, 0.2714]], "relaxed_in": "r²SCAN", "starting_structure": "a calculated one from the Alexandria database"}, "values": {"is_altermagnet": false, "largest_spin_moment_within_a_sphere_μB": 0.25}, "ground_state": {"method": "r²SCAN", "program": "dft", "energy_above_hull_meV_per_atom": 57, "magnetic_order": "antiferromagnetic"}, "notes_on_the_results": {"notes": ["In the calculated order, spins are parallel out to 9.82 Å, and opposed in all of the Zn–Zn pairs at 11.02 Å and in none at 11.39 Å. The real crystal's pattern can be another.", "It isn't an altermagnet, since a translation takes one spin's atoms to the other's, which makes the two spins' bands the same at every k-point. None of the orders that were searched is one."]}}